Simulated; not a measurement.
{"property": "core-level binding energies and their shifts (XPS)", "surface": "hydroxylated monoclinic HfO₂(-111), with 2.3 terminal OH and 2.3 bridging OH per nm²", "species": "ZrCl4 (zirconium tetrachloride), adsorbed whole. Its Zr is bonded to 2 O of the surface; 2 of its Cl are each bonded to 1 Hf of the surface; 1 of its Cl is bonded to 2 Hf of the surface. Within the slab 1 O–H bond opened and 1 O–H bond formed.", "structure_from": "r²SCAN+rVV10 in our DFT code relaxed it, after a search with a learned potential. It's the lowest structure found in which the adsorbate stays whole, but the search also met a lower product of a reaction. In that functional it lies at -3.03 eV from the clean slab and the free adsorbate.", "series": ["Core levels after adsorption of compounds of Zr on hydroxylated monoclinic HfO₂(-111), with 2.3 terminal OH and 2.3 bridging OH per nm², changing the ligands", "Core levels after adsorption of the compounds MCl4 on hydroxylated monoclinic HfO₂(-111), with 2.3 terminal OH and 2.3 bridging OH per nm², changing the central atom M", "Core levels after adsorption of ZrCl4 on hydroxylated crystalline oxides, changing the oxide", "Core levels after adsorption of ZrCl4 on hydroxylated HfO₂, changing its form and face", "Core levels after adsorption of ZrCl4 on the metals, nitrides and oxides that meet in selective deposition, changing the surface", "Core levels after adsorption of ZrCl4 on monoclinic HfO₂(-111), changing how the surface is ended"], "slab": "The slab was cut from the bulk crystal, with 3 trilayers, of which the lowest is held. Water was split on it, at places that were sought with the learned potential PET-MAD and ranked in r²SCAN+rVV10. Its back has the same ending, which is held too. Here its cell has 12 H, 78 O, 36 Hf, Zr and 4 Cl in all, on 1.31 nm², which makes 0.76 of the added species per nm². A terminal OH can lean over to bridge two Hf at almost no change of energy, so an adsorbate can move it. On the like face of ZrO₂ every OH is bridging.", "definition": "A binding energy is the energy that takes one electron out of that atom's core shell, with the other electrons relaxed and the nuclei held, as in the main line of an X-ray photoelectron spectrum (XPS). It counts from the clean face's vacuum level, with the substrate's own lines held where they are on the clean face, as spectra are aligned in practice. A measured spectrum counts from the sample's Fermi level, and so lies several eV lower, so it's the distances between the lines here, the substrate's included, that compare with one. A shift is this line less the other, so that a positive one is a higher binding energy. Its initial-state part is the change in the depth of the shell's Kohn–Sham level without a hole, and its final-state part is the rest, which is negative where the hole is better screened. Satellites, multiplets and vibrations are left out.", "method": "Plane-wave PAW DFT in VASP 6.6.1, in r²SCAN, HSE06 and PBEsol, all on that one structure, with a cutoff of 450 eV, real-space projectors, Gaussian smearing of 0.05 eV, the Γ point, and the Coulomb kernel cut off across the vacuum. The PAW files are H, O, Hf_sv_GW, Zr_sv and Cl_GW. Each energy is the difference of two self-consistent total energies, with and without the hole (ΔSCF). The hole is spherical and has no spin, and the rest of the core is frozen. The runs have no spin. The electron leaves the slab. Our own classical correction turns the thin slab, with a hole in every cell, into a thick solid with one hole. It treats the hole as a charge in a layered dielectric (after Komsa and Pasquarello, Phys. Rev. Lett. 110, 095505, 2013), whose permittivity is the slab's own answer to a field in r²SCAN. With a hole the bands' fillings are held, with few or no empty bands, so VASP's warnings of too few bands and of their order are expected. The energy is minimised until a step gains under 3 meV, or for at most 16 steps (twice, if those still gain over 30), in PBEsol from the ground state's orbitals, and then in each other functional from the last one's. That aims at the state which grows out of the ground state, though where the hole pulls an empty level down, electrons can drift into it. Charges are Bader's, from critic2, and count the hole's own. They're only a rough guide to a shift, since a hole makes its atom's basin swell, and the border between two atoms of one element moves easily. So a species' gain of Bader electrons overstates what the hole draws from the slab, most of all where its atom is bonded to the surface. A bond here is a distance within about 0.4 Å of the sum of two covalent radii.", "scale": "The calculation gives only differences, so each functional is made to match one measured line of each element, which no shift depends on: Zr 3d5/2 at 178.8 eV from the Fermi level in zirconium (as given by the X-Ray Data Booklet), with HSE06 made to match r²SCAN on ZrCl4 gas instead; Cl 2p3/2 at 207.39 eV in HCl gas (as given by Beach, 1985); Hf 4f7/2 at 14.2 eV from the Fermi level in hafnium (as given by the X-Ray Data Booklet), with HSE06 made to match r²SCAN on HfCl4 gas instead; O 1s at 539.9 eV in H2O gas (as given by Ozaki et al., 2016). ", "known_errors": "Our lab check was on OH, water and small molecules on oxides, half of them on TiO₂. r²SCAN missed 14 measured shifts between two lines of one element in one sample by 0.30 eV on average, or 11% of their mean size (HSE06 by 0.31 eV and PBEsol by 0.29 eV), and by 1.1 at most, and had the right sign in 14 of the 14 of 0.2 eV or more. It missed 4 distances between lines of unlike elements by 0.34 eV on average, or 0.16% (HSE06 by 0.26 eV and PBEsol by 0.53 eV), and by 0.5 at most. That met our own marks. It had no case like this one, with such a species on this sort of substrate, so these values' errors may be larger. A transition metal's own line in a compound is less sure: r²SCAN missed 6 measured shifts of Ti, Cr, Fe and Co between gases by 0.45 eV on average, or 18% (HSE06 by 0.30 eV). The scale of Zr and Hf is set in a metallic crystal, and carries over to other materials less well. On such scales r²SCAN's binding energies of gases were off from measurements by -0.1 to +0.1 eV for Sn, -1.2 to -0.3 eV for Ti, -1.1 to -0.3 eV for Cr, +0.3 to +0.4 eV for Fe and +0.2 to +0.9 eV for Co (at most 0.3%), and no other element was tested. A distance between such a line and another element's has that error too, and shifts between like compounds should be surer. On the molecules by which we chose the PAW files, r²SCAN's shifts differed on average from those of all-electron PySCF, whose whole core relaxes, by 0.05 eV for Zr (2%; 4 molecules; 0.05 eV in the final-state part alone), 0.09 eV for Cl (3%; 7 molecules; 0.03 eV in the final-state part alone), 0.04 eV for Hf (2%; 3 molecules; 0.25 eV in the final-state part alone) and 0.03 eV for O (2%; 8 molecules; 0.05 eV in the final-state part alone). In tests on a few insulators and semiconductors, a line moved by 0.03 eV on average and 0.16 at most with the holes twice as far apart, at the same coverage (21 holes, in PBEsol); by 0.03 eV on average and 0.10 at most with a thicker slab (9 holes, in PBEsol); by 0.01 eV on average and 0.08 at most with a finer k-mesh (15 holes, in PBEsol); by 0.03 eV on average and 0.13 at most with a cutoff of 600 eV and exact projectors (9 holes, in r²SCAN). Between our thin slabs of one compound, the distance of the substrate's own lines from each other varies by up to about 0.4 eV (0.7 in SrTiO₃). No shift of a surface species from a free molecule was checked against measurements, and such a one also has the error of the face's vacuum level. The lines are for this coverage, and include the field of the species in the other cells. In three PBEsol tests outside metals, a quarter of the coverage moved a line by 0.14 to 0.37 eV, or 14 to 27% of the species' change to the vacuum level. A line also depends on its structure: bonds 0.02 Å shorter moved one molecule's Hf 4f by 0.22 eV.", "not_calculated": "The lines of 1 further sort of atom in or beside the species.", "substrate": {"about": "Its own lines are of a hole on one atom near the clean slab's middle, which is only 5 Å under its outermost atoms, moved by their initial-state shifts to the mean of that element's atoms there.", "binding_energy_eV": {"Hf 4f7/2": {"r²SCAN": 21.33, "HSE06": 21.31, "PBEsol": 20.97}, "O 1s": {"r²SCAN": 535.2, "HSE06": 535.2, "PBEsol": 535.35}}, "standard_deviation_of_those_atoms'_levels_in_r²SCAN_eV": {"Hf": 0.05, "O": 0.21}, "electronic_permittivity_in_the_slab's_middle_in_r²SCAN": 4.5, "change_of_the_vacuum_level_from_the_clean_face's_in_r²SCAN_eV": 0.76}, "lines": [{"line": "Zr 3d5/2", "atom": "Zr1", "which_is": "Zr in ZrCl4, bonded to 4 Cl, and to 2 O of the surface", "atoms_like_it_with_itself": 1, "bond_lengths_ang": {"Cl": [2.37, 2.46, 2.67, 2.68], "surface O": [1.98, 2.23]}, "height_over_the_clean_face's_outermost_heavy_atom_ang": 0.5, "binding_energy_eV": {"r²SCAN": 187.38, "HSE06": 187.43, "PBEsol": 186.96}, "shifts": [{"from": "free ZrCl4's Zr bonded to 4 Cl", "eV": {"r²SCAN": -1.97, "HSE06": -1.92, "PBEsol": -2.0}, "initial-state_part_in_r²SCAN_eV": -0.64, "final-state_part_in_r²SCAN_eV": -1.33}], "in_r²SCAN": {"bader_charge_without_and_with_the_hole_e": [2.48, 2.42], "species'_gain_of_bader_electrons_with_the_hole": 0.47, "correction_for_the_hole's_images_already_included_eV": 2.61}}, {"line": "Cl 2p3/2", "atom": "Cl2", "which_is": "Cl in ZrCl4, bonded to Zr, and to 2 Hf of the surface", "atoms_like_it_with_itself": 1, "bond_lengths_ang": {"Zr": [2.67], "surface Hf": [2.93, 3.12]}, "height_over_the_clean_face's_outermost_heavy_atom_ang": 0.6, "binding_energy_eV": {"r²SCAN": 203.54, "HSE06": 203.55, "PBEsol": 203.57}, "shifts": [{"from": "free ZrCl4's Cl bonded to Zr", "eV": {"r²SCAN": -2.46, "HSE06": -2.48, "PBEsol": -2.44}, "initial-state_part_in_r²SCAN_eV": -1.11, "final-state_part_in_r²SCAN_eV": -1.35}], "in_r²SCAN": {"bader_charge_without_and_with_the_hole_e": [-0.7, 0.0], "species'_gain_of_bader_electrons_with_the_hole": 0.21, "correction_for_the_hole's_images_already_included_eV": 2.57}}, {"line": "Cl 2p3/2", "atom": "Cl3", "which_is": "Cl in ZrCl4, bonded to Zr, and to Hf of the surface", "atoms_like_it_with_itself": 2, "bond_lengths_ang": {"Zr": [2.68], "surface Hf": [2.6]}, "height_over_the_clean_face's_outermost_heavy_atom_ang": 0.9, "binding_energy_eV": {"r²SCAN": 203.69, "HSE06": 203.71, "PBEsol": 203.72}, "shifts": [{"from": "free ZrCl4's Cl bonded to Zr", "eV": {"r²SCAN": -2.31, "HSE06": -2.31, "PBEsol": -2.29}, "initial-state_part_in_r²SCAN_eV": -1.07, "final-state_part_in_r²SCAN_eV": -1.24}], "in_r²SCAN": {"bader_charge_without_and_with_the_hole_e": [-0.67, 0.03], "species'_gain_of_bader_electrons_with_the_hole": 0.22, "range_of_the_like_atoms'_initial-state_shifts_from_this_one_eV": [0.0, 0.3], "correction_for_the_hole's_images_already_included_eV": 2.61}}, {"line": "Cl 2p3/2", "atom": "Cl4", "which_is": "Cl in ZrCl4, bonded to Zr", "atoms_like_it_with_itself": 1, "bond_lengths_ang": {"Zr": [2.37]}, "height_over_the_clean_face's_outermost_heavy_atom_ang": 2.8, "binding_energy_eV": {"r²SCAN": 203.34, "HSE06": 203.37, "PBEsol": 203.39}, "shifts": [{"from": "free ZrCl4's Cl bonded to Zr", "eV": {"r²SCAN": -2.66, "HSE06": -2.65, "PBEsol": -2.62}, "initial-state_part_in_r²SCAN_eV": -1.51, "final-state_part_in_r²SCAN_eV": -1.15}], "in_r²SCAN": {"bader_charge_without_and_with_the_hole_e": [-0.61, 0.08], "species'_gain_of_bader_electrons_with_the_hole": 0.26, "correction_for_the_hole's_images_already_included_eV": 2.83}}, {"line": "Hf 4f7/2", "atom": "Hf5", "which_is": "surface Hf bonded to 7 O, and to Cl of the species", "atoms_like_it_with_itself": 1, "bond_lengths_ang": {"O": "2.03 to 2.44", "species Cl": [3.12]}, "height_over_the_clean_face's_outermost_heavy_atom_ang": -1.8, "binding_energy_eV": {"r²SCAN": 21.46, "HSE06": 21.45, "PBEsol": 21.08}, "shifts": [{"from": "the substrate's own line", "eV": {"r²SCAN": 0.13, "HSE06": 0.15, "PBEsol": 0.1}, "initial-state_part_in_r²SCAN_eV": 0.04, "final-state_part_in_r²SCAN_eV": 0.09}], "in_r²SCAN": {"bader_charge_without_and_with_the_hole_e": [2.66, 2.8], "correction_for_the_hole's_images_already_included_eV": 2.37}}, {"line": "O 1s", "atom": "O6", "which_is": "surface O bonded to 3 Hf, and to Zr of the species", "atoms_like_it_with_itself": 1, "bond_lengths_ang": {"Hf": [2.22, 2.23, 2.24], "species Zr": [2.23]}, "height_over_the_clean_face's_outermost_heavy_atom_ang": -1.4, "binding_energy_eV": {"r²SCAN": 535.45, "HSE06": 535.48, "PBEsol": 535.56}, "shifts": [{"from": "the substrate's own line", "eV": {"r²SCAN": 0.25, "HSE06": 0.29, "PBEsol": 0.22}, "initial-state_part_in_r²SCAN_eV": 0.29, "final-state_part_in_r²SCAN_eV": -0.04}], "in_r²SCAN": {"bader_charge_without_and_with_the_hole_e": [-1.37, -0.84], "correction_for_the_hole's_images_already_included_eV": 2.42}}, {"line": "O 1s", "atom": "O7", "which_is": "surface O bonded to 2 H and Hf", "atoms_like_it_with_itself": 1, "bond_lengths_ang": {"H": [0.96, 0.99], "Hf": [2.26]}, "hydrogen_bonds": ["donated to O, 1.74 Å from the H"], "height_over_the_clean_face's_outermost_heavy_atom_ang": 0.1, "binding_energy_eV": {"r²SCAN": 538.86, "HSE06": 538.87, "PBEsol": 538.73}, "shifts": [{"from": "the substrate's own line", "eV": {"r²SCAN": 3.65, "HSE06": 3.68, "PBEsol": 3.38}, "initial-state_part_in_r²SCAN_eV": 1.79, "final-state_part_in_r²SCAN_eV": 1.86}], "in_r²SCAN": {"bader_charge_without_and_with_the_hole_e": [-1.33, -0.86], "correction_for_the_hole's_images_already_included_eV": 2.5}}, {"line": "Hf 4f7/2", "atom": "Hf8", "which_is": "surface Hf bonded to 6 O, and to Cl of the species", "atoms_like_it_with_itself": 3, "bond_lengths_ang": {"O": [2.05, 2.09, 2.1, 2.17, 2.2, 2.27], "species Cl": [2.6]}, "height_over_the_clean_face's_outermost_heavy_atom_ang": -1.6, "binding_energy_eV": {"r²SCAN": 21.52, "HSE06": 21.51, "PBEsol": 21.15}, "shifts": [{"from": "the substrate's own line", "eV": {"r²SCAN": 0.19, "HSE06": 0.21, "PBEsol": 0.18}, "initial-state_part_in_r²SCAN_eV": 0.18, "final-state_part_in_r²SCAN_eV": 0.01}], "in_r²SCAN": {"bader_charge_without_and_with_the_hole_e": [2.63, 2.75], "range_of_the_like_atoms'_initial-state_shifts_from_this_one_eV": [-0.19, 0.12], "correction_for_the_hole's_images_already_included_eV": 2.38}}], "agreement_of_the_functionals": {"shifts_whose_sign_they_agree_on": 8, "shifts_whose_sign_they_disagree_on": 0, "their_mean_span": "0.08 eV, or 5% of the shifts' mean size"}, "clean_face's_top_atoms'_binding_energies_in_r²SCAN_eV": ["O bonded to H and Hf, 0.0 Å deep: 535.96", "Hf bonded to 7 O, 1.9 Å deep: 21.28", "Hf bonded to 7 O, 2.2 Å deep: 21.59", "O bonded to H and 2 Hf, 0.6 Å deep: 536.22", "O bonded to 3 Hf, 1.3 Å deep: 534.75", "O bonded to 3 Hf, 1.2 Å deep: 535.15", "Hf bonded to 6 O, 1.9 Å deep: 21.52", "O bonded to 4 Hf, 2.8 Å deep: 535.51", "O bonded to 3 Hf, 2.0 Å deep: 534.75", "O bonded to 3 Hf, 1.7 Å deep: 535.11", "O bonded to 3 Hf, 3.2 Å deep: 535.19"], "structure": {"about": "In Å, with z along the outward normal. The atoms with lines are numbered, and the rest of the species and the slab's nearest atoms follow.", "cell_ang": [[11.87, 0.0, 0.0], [-4.945, 11.033, 0.0], [0.0, 0.0, 24.0]], "atoms": ["Zr1 0.00 0.00 0.00", "Cl2 2.37 -1.23 0.06", "Cl3 -1.72 2.01 0.42", "Cl4 0.68 0.49 2.22", "Hf5 1.33 -2.93 -2.34", "O6 0.23 -1.03 -1.97", "O7 1.73 3.78 -0.46", "Hf8 -1.31 2.35 -2.13", "Cl -1.72 -1.71 0.41", "H 2.57 3.61 -0.02", "H 1.24 2.91 -0.49", "O 0.57 1.47 -1.19", "O 1.03 -3.82 -0.55", "O 0.00 3.89 -2.42", "O -0.68 -3.44 -2.49", "O -0.26 1.39 -3.66", "O -3.06 2.36 -3.30", "O 1.71 -4.84 -3.19", "O 3.41 -3.32 -1.94", "O -2.13 0.34 -1.95", "O -2.37 4.23 -1.73", "O 2.46 -1.29 -3.31", "Hf -1.86 -1.69 -2.37", "Hf 1.51 0.57 -2.85", "Hf 1.97 4.47 -2.59", "O 0.95 -2.87 -4.74", "H 1.67 -3.71 0.16", "O 3.96 4.11 -1.85", "H -3.79 0.18 0.09", "O 3.30 0.63 -1.84", "Hf 4.28 -1.32 -2.14", "H 0.23 -5.12 -0.75", "O -3.09 -3.27 -1.74"]}, "run_times": ["the ground state of a slab in VASP, in PBEsol and then r²SCAN and then HSE06, with its answer to a field (131 atoms): 3,140 s on 16 vCPUs (AMD EPYC).", "a core hole of a slab in VASP, in PBEsol and then r²SCAN and then HSE06, 8 runs (131 atoms): 1,691 to 3,240 s each on 16 vCPUs (AMD EPYC, Intel Xeon)."]}